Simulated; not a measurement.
{"formula": "La2Pd2SbP", "space_group": "P-6m2", "property": "plasma frequency and Fermi velocity", "method": {"name": "r²SCAN", "program": "The DFT code and BoltzTraP2 26.3.1", "known_error": "In our tests on 28 metals, its plasma frequencies missed the measured ones by 13% in the median and were mostly too high, most of all in the magnets Fe and FeSn, at 1.7 and 2.6 times the measured."}, "notes": ["BoltzTraP2 interpolated the bands from 336 irreducible k-points. The sums over the Fermi surface are at 300 K, without spin–orbit coupling. The plasma frequency is Drude's, unscreened. All electrons are taken to have one mean free path λ, which isn't calculated. Correlations that make electrons heavier are left out."], "structure": {"cell": {"a": 4.467, "c": 8.14}, "sites": [["La", "2g", 0, 0, 0.236], ["Pd", "1c", "1/3", "2/3", 0], ["Pd", "1f", "2/3", "1/3", 0.5], ["Sb", "1d", "1/3", "2/3", 0.5], ["P", "1e", "2/3", "1/3", 0]], "relaxed_in": "r²SCAN", "starting_structure": "a calculated one from the Open Quantum Materials Database"}, "values": {"plasma_frequency_eV": 1.51, "rms_fermi_velocity_1e5_m_per_s": 2.61, "resistivity_times_mean_free_path_1e-16_ohm_m2": 76.5, "lowest_plasma_frequency_eV": 0.53, "highest_plasma_frequency_eV": 1.81, "resistivity_times_mean_free_path_along_best_axis_1e-16_ohm_m2": 54.7, "resistivity_times_mean_free_path_along_worst_axis_1e-16_ohm_m2": 375}, "ground_state": {"method": "r²SCAN", "program": "dft", "energy_above_hull_meV_per_atom": 48, "magnetic_order": "none"}, "notes_on_the_results": {"notes": ["The plasma frequency is 1.81 eV in the ab plane and 0.53 along c, with a root mean square of 1.51. On their own k-mesh, these sums have 0.30 states per eV and atom at the Fermi level.", "The resistivity times λ is 54.7 × 10⁻¹⁶ Ω m² in the ab plane and 375 along c, with a harmonic mean of 76.5."]}, "run_times": {"this_property": ["r²SCAN single point with band energies, 2 runs (6 atoms, 405 k-points): 18 s (bands at 64 k-points) and 26 s (bands at 135 k-points) on 4 vCPUs (AMD EPYC).", "r²SCAN single point with band energies, 3 runs (6 atoms, 405 k-points): from 11 s to 14 s (both of those: bands at 320 k-points) on 16 vCPUs (AMD EPYC), summing to 37 s.", "BoltzTraP2, band interpolation and Boltzmann transport, 3 runs (6 atoms, 4 bands): from 3 s (135 irreducible k-points) to 5 s (336 irreducible k-points) on 4 vCPUs, summing to 12 s.", "Together these used 14 vCPU-minutes."]}}